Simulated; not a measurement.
{"formula": "Tl2Ag2TiSe4", "space_group": "C222", "property": "spin–orbit splittings at the band edges", "method": {"name": "r²SCAN with spin–orbit coupling", "program": "dft", "known_error": "In our tests on 11 semiconductors with no atom heavier than tellurium, r²SCAN's split-off energies were typically 5% under the measured ones (in Carrier and Wei, arXiv:cond-mat/0403409), while its gaps are usually too narrow, and its spin splittings have had only one test against measurement (Sakano et al., arXiv:1205.3005)."}, "notes": ["The bands, and so the gap, were made self-consistent with spin–orbit coupling, with no atom moved.", "Coordinates of k are in the reciprocal axes of the conventional cell.", "The remaining notes are on the crystal's structure and ground state.", "r²SCAN+rVV10 puts Cu's and Ag's filled d levels too high, so such a compound's gap is typically 0.6 to 1.1 eV too narrow, and can close.", "With spin–orbit coupling a gap in r²SCAN+rVV10 is usually too narrow, so it needn't be nearer the real one than the gap without."], "values": {"r²SCAN_gap_without_the_coupling_eV": 1.47, "r²SCAN_gap_with_the_coupling_eV": 1.31, "valence_top_at": "near k = (0.5, 0, 0.5)", "conduction_bottom_at": "near k = (0, 1, 0.17)", "valence_spin_splitting_meV": 15, "conduction_spin_splitting_meV": 140, "conduction_spin_splitting_coefficient_α_eV_Å": 0.54}, "structure": {"cell": {"a": 6.028, "b": 13.364, "c": 6.006}, "sites": [["Tl", "4k", 0.25, 0.25, 0.2466], ["Ag", "2a", 0, 0, 0], ["Ag", "2c", 0.5, 0, 0.5], ["Ti", "2b", 0, 0.5, 0], ["Se", "8l", 0.2233, 0.3868, 0.7774]], "relaxed_in": "r²SCAN+rVV10", "starting_structure": "a guess, made by putting other elements into another crystal's structure, and relaxing or resizing it with learned potentials"}, "ground_state": {"method": "r²SCAN+rVV10", "program": "dft", "energy_above_hull_meV_per_atom": 0, "magnetic_order": "none"}, "notes_on_the_results": {"notes": ["Without the coupling, the conduction edge at the zone-boundary point k = (0, 1, 0) has three levels within 227 meV. With it, the second pair of levels there lies 214 meV higher than the first, and the third 287 meV higher. The closest fit to one threefold level has a split-off energy of 147 meV. That doesn't count as a value, since without the coupling another level lies 591 meV higher, and the coupling here may be strong enough to mingle the two.", "Without the coupling, the valence edge isn't a threefold level that lies clear of the other bands, so it gets no split-off energy.", "Spins at the valence edge: the band's two branches lie 15 meV apart, with their spins along [1 0 0]. The edge is a valley away from the k-points at which time reversal makes them meet, so it has no linear coefficient. Of such points the band comes nearest to the edge at the zone-boundary point k = (0.5, 0.5, 0.5), 9.5 meV lower, near which its branches part by 2αk, with α of 0.10 eV Å roughly along [1 0 0] and under 0.05 across it.", "Spins at the conduction edge: the band's two branches lie 144 meV apart. The edge lies 0.174 Å⁻¹ from the zone-boundary point k = (0, 1, 0), where time reversal makes them meet, and 47 meV lower than the band there. Near that point they part by 2αk, with a linear coefficient α of 0.54 eV Å along [0 0 1], 0.39 along [0 1 0], and 0.21 at right angles to both. The spins point towards the point or away from it, in a radial pattern, one way where k lies along [0 0 1] and the other way where it lies across that. Their component along any one axis makes up at most 62% of their squared length, with each direction of k weighted by its splitting squared. Rashba's pattern makes up 0% of the spins' squared length, with the same weights."]}, "run_times": {"this_property": ["r²SCAN single point, 2 runs (9 atoms): 22 s (36 k-points) and 44 s (144 k-points) on 4 vCPUs (Intel Xeon).", "r²SCAN single point with band energies, 4 runs (9 atoms, 36 k-points): from 27 s (bands at 10 k-points) to 64 s (bands at 63 k-points) on 4 vCPUs (Intel Xeon), summing to 2.6 min.", "r²SCAN+SOC single point with band energies (9 atoms, 36 k-points, with a search for the band edges over many further k-points): 69 s on 16 vCPUs (Intel Xeon).", "Together these used 33 vCPU-minutes."]}}